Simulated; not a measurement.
{"formula": "Ba2NiPt3Sb4", "space_group": "P-4m2", "property": "relaxed structure and formation energy", "method": {"name": "r²SCAN", "program": "our DFT code", "known_error": "On compounds other than oxides and halides in our tests, it missed measured formation enthalpies by 0.06 eV per atom and volumes by 1.6% on average. Its competing phases and elements may have used any of our builds. Put on one zero, their energies agreed within 0.13 meV per atom in nine of ten, but about one magnetic run in fifty ended in another state."}, "notes": ["A learned potential took the relaxation's first steps, and DFT finished it. No distortion of lower symmetry was looked for, except any that an order of spins or orbitals brings, so the crystal may be unstable against one.", "The values with spin–orbit coupling rest on a further run, with no atom moved. All the others leave it out. In our tests on six compounds, our DFT code and VASP differed by 0.01 eV per atom on average in the coupling's effect on the formation energy.", "The hull is built from a list of measured and predicted phases of these elements, in the same method. Most of those were relaxed by a learned potential and then loosely by DFT, which in a few left the potential's cell as it was.", "In our tests the cohesive energies of 22 transition metals missed by 0.4 eV per atom on average, and a compound carries its elements' errors in proportion.", "The states at the Fermi level are averaged over about 0.1 eV.", "A label such as Pt1 counts that element's sites, in the structure's order.", "Our list of phases has no other structure of this formula, so none was compared."], "structure": {"cell": {"a": 4.74, "c": 10.632}, "sites": [["Ba", "2g", 0, 0.5, 0.2428], ["Ni", "1a", 0, 0, 0], ["Pt", "1b", 0.5, 0.5, 0], ["Pt", "2g", 0, 0.5, 0.6221], ["Sb", "1c", 0.5, 0.5, 0.5], ["Sb", "1d", 0, 0, 0.5], ["Sb", "2g", 0, 0.5, 0.8809]], "relaxed_in": "r²SCAN", "before_relaxation": {"source": "a calculated one from the Alexandria database", "space_group": "P-4m2", "cell": {"a": 4.788, "c": 10.664}, "sites": [["Ba", "2g", 0, 0.5, 0.2427], ["Ni", "1a", 0, 0, 0], ["Pt", "1b", 0.5, 0.5, 0], ["Pt", "2g", 0, 0.5, 0.6231], ["Sb", "1c", 0.5, 0.5, 0.5], ["Sb", "1d", 0, 0, 0.5], ["Sb", "2g", 0, 0.5, 0.8808]]}}, "values": {"formation_energy_eV_per_atom": -0.808, "energy_above_hull_meV_per_atom": 22, "cohesive_energy_eV_per_atom": 4.4, "band_gap_eV": 0.0, "states_at_fermi_level_per_eV_per_atom": 0.57, "unenhanced_sommerfeld_coefficient_mJ_per_K2_per_mol_of_atoms": 1.35, "density_g_per_cm3": 9.77, "volume_Å3_per_atom": 23.89, "magnetic_order": "none", "formation_energy_with_spin_orbit_eV_per_atom": -0.787, "band_gap_with_spin_orbit_eV": 0.0, "states_at_fermi_level_with_spin_orbit_per_eV_per_atom": 0.57, "dimensions_of_bonding": 3, "is_polar": false, "nearest_neighbours_Å": {"Ni–Sb": 2.69, "Pt–Sb": 2.69, "Ba–Ni": 3.5}, "neighbours": {"Ba": "2 Ni at 3.50 Å, 6 Pt (2 at 3.50 and 4 at 3.65 Å) and 9 Sb (4 at 3.60, 4 at 3.62 and 1 at 3.85 Å)", "Ni": "4 Sb at 2.69 Å, 4 Pt at 3.35 Å and 4 Ba at 3.50 Å", "Pt1": "4 Sb at 2.69 Å, 4 Ni at 3.35 Å and 4 Ba at 3.50 Å", "Pt2": "5 Sb (4 at 2.70 and 1 at 2.75 Å) and 4 Ba at 3.65 Å", "Sb1 and Sb2": "4 Pt at 2.70 Å, 4 Sb at 3.35 Å and 4 Ba at 3.62 Å", "Sb3": "2 Ni at 2.69 Å, 3 Pt (2 at 2.69 and 1 at 2.75 Å) and 5 Ba (4 at 3.60 and 1 at 3.85 Å)"}, "lowest_mixture_of_other_formulas": [{"formula": "BaPtSb", "space_group": "P-6m2", "share_of_atoms": 0.5, "formation_energy_eV_per_atom": -1.094, "structure_is_from": "the Materials Project"}, {"formula": "BaPt4Sb6", "space_group": "C2/c", "share_of_atoms": 0.367, "formation_energy_eV_per_atom": -0.727, "structure_is_by_analogy": true}, {"formula": "NiSb", "space_group": "P6_3/mmc", "share_of_atoms": 0.067, "formation_energy_eV_per_atom": -0.255, "structure_is_from": "the Materials Project"}, {"formula": "Ni", "share_of_atoms": 0.067}], "energy_above_that_mixture_meV_per_atom": 22}, "notes_on_the_results": {"notes": ["The formation energy is relative to bcc Ba, ferromagnetic fcc Ni, fcc Pt and rhombohedral Sb.", "No lower state came from starting with parallel or opposed spins."]}, "run_times": {"relaxation_and_ground_state": ["The learned potential PET-OMat, first guess at the structure, which DFT may not use (10 atoms): 12 s on 4 vCPUs (AMD EPYC).", "Our DFT code, r²SCAN single point, 8 runs: from 12 s (10 atoms, 128 k-points, light settings) to 67 s (20 atoms, 64 k-points, spin-polarised, light settings) on 4 vCPUs (AMD EPYC), summing to 4.4 min.", "Our DFT code, r²SCAN single point (20 atoms, 64 k-points, spin-polarised, light settings): 28 s on 16 vCPUs (AMD EPYC).", "Our DFT code, r²SCAN relaxation (10 atoms, 192 k-points, 4 steps): 14 s on 16 vCPUs (AMD EPYC).", "Our DFT code, r²SCAN single point with band energies (10 atoms, 196 k-points, bands at 121 k-points): 21 s on 16 vCPUs (AMD EPYC).", "Our DFT code, r²SCAN single point with density of states (10 atoms, 72 k-points, 576-point k-mesh for the density of states): 27 s on 4 vCPUs (AMD EPYC).", "Our DFT code, r²SCAN+SOC single point with density of states (10 atoms, 72 k-points, 576-point k-mesh for the density of states): 32 s on 16 vCPUs (AMD EPYC).", "Together these used 45 vCPU-minutes."]}}